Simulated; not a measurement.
{"formula": "AgAlSe2", "space_group": "P4_2/m", "property": "dielectric response", "method": {"name": "r²SCAN perturbation theory for the field, and r²SCAN+rVV10 finite displacements for the vibrations, at 0 K", "program": "dft", "known_error": "In our tests against measurements, in r²SCAN, electronic permittivities under 5, in transition metals' compounds, were typically 10% off (4 crystals), and static ones under 20 were 4% off (85, mostly measured at room temperature)."}, "notes": ["The indices and the reflectance, at normal incidence, hold well below the gap and above the vibrations, and the polarisability is by Clausius and Mossotti's relation. A single permittivity is a mean over directions, and the single index and the reflectance follow from the mean electronic permittivity. The principal indices are listed lowest first, and the birefringence is their spread.", "Tensors have x along a and y in the plane of a and b, and a Born tensor is that of the atom at its site's listed position, with a row for each direction of the field.", "The listed frequencies are harmonic, at Γ and transverse, with each degenerate set given once. Stability away from Γ wasn't calculated.", "The remaining notes are on the crystal's structure and ground state.", "r²SCAN+rVV10 puts Cu's and Ag's filled d levels too high, so such a compound's gap is typically 0.6 to 1.1 eV too narrow, and can close."], "values": {"static_permittivity": 6.47, "electronic_permittivity": 4.68, "ionic_permittivity": 1.8, "refractive_index": 2.16, "principal_refractive_indices": [2.111, 2.111, 2.262], "birefringence": 0.151, "reflectance_below_the_gap": 0.135, "electronic_polarisability_Å3_per_formula_unit": 14.8, "static_permittivity_tensor": [[5.2, 0, 0], [0, 5.2, 0], [0, 0, 9.03]], "electronic_permittivity_tensor": [[4.46, 0, 0], [0, 4.46, 0], [0, 0, 5.12]], "born_charges_e": [{"site": "Ag", "mean": 0.65, "tensor": [[0.33, -0.23, 0], [-0.2, 0.81, 0], [0, 0, 0.79]]}, {"site": "Al", "mean": 2.1, "tensor": [[1.58, -0.18, 0], [0.18, 1.58, 0], [0, 0, 3.15]]}, {"site": "Se", "mean": -1.37, "tensor": [[-1.0, -0.23, 0], [-0.42, -1.15, 0], [0, 0, -1.97]]}], "infrared_active_frequencies_cm-1": [41, 45, 88, 230, 318, 369], "permittivity_that_each_adds": [0.18, 0.64, 0.01, 0.05, 0.67, 0.26], "other_optical_frequencies_cm-1": [30, 89, 155, 163, 172, 177, 204, 287, 438], "highest_polar_longitudinal_frequency_cm-1": 384}, "measured": ["Measured on AgAlSe2 (chalcopyrite, I-42d): refractive index 2.47."], "structure": {"cell": {"a": 6.095, "c": 6.073}, "sites": [["Ag", "2c", 0, 0.5, 0], ["Al", "2e", 0, 0, 0.25], ["Se", "4j", 0.2521, 0.177, 0]], "relaxed_in": "r²SCAN+rVV10", "starting_structure": "a calculated one from the Open Quantum Materials Database"}, "ground_state": {"method": "r²SCAN+rVV10", "program": "dft", "energy_above_hull_meV_per_atom": 97, "magnetic_order": "none"}, "notes_on_the_results": {"notes": ["Of the 1.80 that the ions add to the mean permittivity, 0.67 comes from the vibration at 318 cm⁻¹ (kinetic energy 85% Al and 15% Se), 0.64 from that at 45 cm⁻¹ (63% Ag and 31% Se) and 0.26 from that at 369 cm⁻¹ (78% Al and 21% Se). The lowest vibration that adds 0.1 or more is at 41 cm⁻¹ (83% Ag and 15% Se), and adds 0.18. The polar vibrations' mean frequency, weighted by what each adds and taken over inverse squares, is 64 cm⁻¹.", "The lowest optical vibration's kinetic energy is 100% Ag, and the highest one's 93% Al.", "The structure's symmetry forbids piezoelectricity.", "The remaining notes are on the crystal's structure and ground state.", "The crystal lies 97 meV per atom above another structure of this formula, a measured one (COD 1509160) in space group I-42d."]}, "run_times": {"this_property": ["r²SCAN+rVV10 finite-difference Γ-point phonons with their ground state (8 atoms, 48 k-points): 22 s on 16 vCPUs (AMD EPYC).", "r²SCAN DFPT permittivity and Born charges with their ground state (8 atoms, 48 k-points, further k-points of its own for the field's response): 15 s on 16 vCPUs (AMD EPYC).", "Together these used 9.9 vCPU-minutes."]}}